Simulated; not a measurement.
{"material": "amorphous SiO₂/largely crystalline HfO₂ with an oxide layer of 75% Ta and 25% Be", "family": "dipole layers between amorphous silica and largely crystalline hafnia", "design": {"dopant": "Ta", "codopant": "Be", "share": 25}, "added_cations_1e14_per_cm2": {"Be": 1.81, "Ta": 5.44}, "method": "Learned potentials made this structure. NEP89 quenched the two films, and PET-MAD relaxed them, and then, with every mass set to 25 u, melted the middle of the stack at 5000 K, held it at 3200 K for 4.5 ps, cooled it to 1400 K in 9 ps and then to 100 K, and relaxed it. r²SCAN at 500 eV (PAW, Γ point, dipole correction) then relaxed it for up to 12 steps, towards 0.12 eV/Å. Atoms tagged 0 stayed where the potentials put them, and those tagged 2 moved as one body. The undoped stacks' and crystalline oxides' values were calculated beforehand in the DFT code, with the same PAW files. A threshold shift is the vacuum step of a blank, which is the same stack with a layer of HfO₂, less this stack's.", "check_against_measurements": "This method missed its check: for six elements, differences between mean shifts were 0.32 V off, where 0.25 was allowed and predicting no change gives 0.44. That supports a large change's direction, and not its size. The other quantities are unchecked. No measured shift was compared for Be.", "limits": "There is no silicon channel, gate metal or fixed charge, and the layer was put at the interface by hand. The potentials have no explicit long-range electrostatics. PET-MAD's energies favour large dipoles more than r²SCAN's do, so it probably exaggerates differences between layers. The slab's free faces can set its gap. The melt's height is fixed by an assumed volume for each oxide, which the added thickness mostly repeats.", "note": "This is one small glass. Its step scatters from glass to glass by 0.6 to 1.2 V, depending on the layer, so only the mean of many is a prediction. A state's shares are as the DFT code divides it among the atoms, and another division would give other shares.", "zero_of_the_shifts": "The blank only adds HfO₂ to HfO₂, which should shift nothing, yet its vacuum step lies 0.26 ± 0.05 V from that of the stack with no layer, for an unknown cause. So the zero of these shifts is unsure by about that much, and those from the blank were mostly more negative than the measured ones. This layer's mean shift is negative from the blank and positive from the stack with no layer, so the calculation doesn't show which way it moves a threshold.", "threshold_shift_of_all_cells_V": {"mean": -0.051, "standard_error": 0.069, "cells": 128, "mean_from_the_stack_with_no_layer": 0.214}, "r2SCAN": {"vacuum_step_hafnia_less_silica_eV": -0.642, "slab_gap_eV": 3.464, "highest_filled_state_shares": {"O": 0.95, "Si": 0.0, "Hf": 0.04, "Ta": 0.01, "Be": 0.0}, "lowest_empty_state_shares": {"O": 0.34, "Si": 0.0, "Hf": 0.08, "Ta": 0.57, "Be": 0.0}, "threshold_shift_V": -1.263, "largest_force_left_eV_per_angstrom": 0.301, "dopants": {"Be": {"effective_coordination_number": 3.29, "oxygen_bond_angstrom": 1.597, "share_of_its_oxygens_on_Si": 0.14, "share_of_its_oxygens_on_Hf": 0.86}, "Ta": {"effective_coordination_number": 5.31, "oxygen_bond_angstrom": 1.955, "share_of_its_oxygens_on_Si": 0.2, "share_of_its_oxygens_on_Hf": 0.73}}, "Si_O_Si_bridges": 44, "oxygens_on_one_Si": 8, "O_O_bonds": 0}, "structure_from_the_learned_potentials": {"cell_angstrom": [10.5, 10.5, 29.0], "elements": "O O O O O Si O Si O O O O Si O Si O Si O Si O O O O Si O Si Si Si O Si O O O Si O Si Si O Si Si O O Si O O Si O Si O O O O O O O Si Si O O O O Si O O O O O O Si O O Si O Hf O O O O Hf Hf O O Hf O O Hf O O Hf O Hf O O O O O Hf O Hf O O O O O O O Hf O O O Hf Hf Hf O O Hf O Hf Hf O O O Hf Hf Hf O O O O O O Hf Hf Hf O O Hf O O O O O O Hf O O O O O O O Ta O O O O O Ta O Be Ta Ta Ta O O O O Be Ta", "tags": "0001011101010110011000000001011011100000001011011100110001011111101111011222212112112211212122221211222212212112211212122211112221121112111112121111111111111111111111111", "positions_angstrom": [[1.98, 3.914, 7.821], [7.871, 2.614, 7.939], [5.545, 5.747, 6.443], [5.464, 8.365, 10.441], [4.013, 0.08, 5.862], [2.166, 1.465, 12.016], [5.293, 5.341, 10.403], [1.417, 4.377, 11.54], [9.98, 6.447, 5.061], [10.45, 3.865, 14.511], [4.756, 4.007, 8.21], [6.172, 0.721, 11.596], [0.583, 4.335, 8.55], [7.32, 9.832, 9.626], [3.987, 8.482, 11.078], [0.914, 9.46, 8.8], [7.845, 2.907, 6.324], [1.246, 2.804, 11.994], [2.173, 10.307, 9.363], [8.814, 4.104, 5.802], [8.344, 1.584, 5.488], [6.611, 7.559, 8.12], [1.002, 4.284, 5.407], [5.262, 9.753, 6.479], [1.362, 9.98, 6.286], [8.335, 0.04, 6.01], [10.143, 5.045, 5.901], [7.596, 0.334, 10.904], [5.351, 8.254, 5.855], [5.472, 4.196, 13.939], [1.787, 0.738, 10.618], [2.798, 0.661, 8.114], [0.603, 5.366, 12.509], [2.899, 9.63, 13.697], [1.972, 0.469, 13.337], [9.176, 7.733, 5.699], [5.084, 4.227, 6.641], [10.095, 8.07, 6.996], [2.203, 3.553, 6.233], [0.196, 9.522, 7.352], [6.27, 3.27, 6.073], [4.989, 9.603, 8.066], [5.277, 2.055, 11.762], [9.394, 0.018, 7.266], [8.463, 1.616, 10.346], [5.8, 4.052, 9.562], [2.123, 1.965, 5.928], [4.235, 5.584, 11.606], [7.857, 0.393, 15.546], [5.902, 2.988, 12.931], [6.756, 10.362, 6.35], [8.835, 9.25, 5.082], [3.507, 7.001, 11.445], [3.862, 9.344, 12.432], [10.26, 2.956, 8.723], [2.582, 0.539, 6.515], [6.294, 7.138, 6.572], [3.106, 9.139, 9.929], [7.734, 7.048, 5.892], [5.024, 5.476, 13.025], [7.495, 4.059, 9.741], [10.305, 5.355, 13.928], [6.685, 4.678, 14.894], [3.031, 4.52, 11.576], [3.749, 1.744, 12.103], [10.331, 5.324, 7.504], [5.322, 2.71, 10.299], [0.889, 4.825, 10.056], [8.624, 2.852, 9.296], [4.189, 3.708, 14.816], [3.7, 4.014, 5.824], [6.118, 8.849, 9.043], [1.84, 10.121, 19.92], [1.85, 7.379, 22.411], [5.348, 0.696, 23.939], [0.1, 1.01, 22.113], [5.347, 3.503, 23.877], [1.766, 4.817, 19.923], [8.851, 2.129, 22.406], [1.704, 1.204, 18.666], [8.735, 9.916, 20.184], [1.848, 0.697, 23.934], [3.77, 4.184, 19.88], [4.926, 1.771, 16.755], [5.352, 8.756, 23.885], [5.351, 7.38, 22.416], [8.858, 5.033, 19.993], [3.513, 0.043, 18.067], [3.601, 10.045, 23.511], [2.161, 4.554, 16.961], [0.102, 10.047, 23.509], [5.315, 7.759, 20.297], [3.6, 1.011, 22.119], [8.85, 5.944, 23.936], [5.345, 5.943, 23.939], [7.104, 8.788, 21.934], [8.839, 1.236, 17.252], [0.1, 6.263, 22.117], [0.351, 3.509, 16.392], [5.172, 10.367, 19.966], [1.848, 5.943, 23.932], [3.6, 6.264, 22.116], [1.846, 3.504, 23.872], [7.099, 6.264, 22.124], [2.059, 2.069, 16.422], [3.593, 3.533, 21.922], [0.097, 4.792, 23.501], [10.323, 0.097, 18.261], [0.1, 8.784, 21.931], [0.583, 6.251, 15.052], [10.497, 3.719, 19.86], [3.596, 4.793, 23.503], [5.349, 2.129, 22.41], [8.771, 3.23, 16.659], [6.953, 0.154, 18.217], [7.101, 10.046, 23.515], [5.46, 2.459, 20.185], [1.849, 2.128, 22.403], [6.957, 9.236, 19.822], [1.853, 8.754, 23.88], [8.848, 3.505, 23.875], [0.095, 3.534, 21.918], [1.7, 6.251, 18.424], [5.547, 6.409, 18.293], [0.643, 8.05, 15.723], [9.285, 7.417, 20.171], [7.098, 3.538, 21.924], [7.1, 1.014, 22.125], [8.852, 8.756, 23.888], [10.404, 5.132, 18.041], [9.798, 9.119, 14.653], [7.098, 4.794, 23.508], [7.217, 3.784, 19.868], [3.641, 8.957, 19.827], [8.821, 2.493, 20.305], [8.855, 0.697, 23.936], [10.499, 9.112, 19.735], [1.561, 2.257, 20.334], [4.891, 4.475, 17.482], [7.294, 7.625, 18.608], [3.628, 6.039, 18.885], [3.608, 8.787, 21.929], [1.867, 7.636, 20.05], [8.851, 7.383, 22.416], [6.975, 2.609, 18.152], [2.39, 7.592, 16.847], [1.621, 9.966, 16.356], [0.143, 2.527, 18.244], [10.286, 1.427, 15.857], [3.45, 2.584, 18.632], [8.804, 5.954, 13.839], [3.411, 9.214, 16.653], [7.382, 5.116, 18.04], [5.613, 5.054, 20.028], [0.036, 7.72, 17.995], [4.546, 8.347, 17.957], [5.93, 6.779, 16.305], [8.912, 6.454, 18.546], [1.943, 8.455, 14.204], [7.478, 3.792, 17.19], [7.396, 6.516, 15.164], [8.208, 9.775, 14.123], [3.719, 3.346, 16.618], [8.358, 10.237, 12.245], [8.692, 6.779, 16.454], [7.154, 8.25, 14.268], [3.987, 9.826, 14.959], [1.193, 0.89, 15.863], [5.421, 1.31, 18.533]]}, "structure_after_r2SCAN": {"cell_angstrom": [10.5, 10.5, 29.0], "elements": "O O O O O Si O Si O O O O Si O Si O Si O Si O O O O Si O Si Si Si O Si O O O Si O Si Si O Si Si O O Si O O Si O Si O O O O O O O Si Si O O O O Si O O O O O O Si O O Si O Hf O O O O Hf Hf O O Hf O O Hf O O Hf O Hf O O O O O Hf O Hf O O O O O O O Hf O O O Hf Hf Hf O O Hf O Hf Hf O O O Hf Hf Hf O O O O O O Hf Hf Hf O O Hf O O O O O O Hf O O O O O O O Ta O O O O O Ta O Be Ta Ta Ta O O O O Be Ta", "tags": "0001011101010110011000000001011011100000001011011100110001011111101111011222212112112211212122221211222212212112211212122211112221121112111112121111111111111111111111111", "positions_angstrom": [[1.98, 3.914, 7.821], [7.871, 2.614, 7.939], [5.545, 5.747, 6.443], [5.512, 8.426, 10.421], [4.013, 0.08, 5.862], [2.146, 1.52, 11.934], [5.273, 5.372, 10.385], [1.445, 4.467, 11.506], [9.98, 6.447, 5.061], [10.145, 3.945, 14.178], [4.756, 4.007, 8.21], [6.122, 0.664, 11.448], [0.583, 4.335, 8.55], [7.35, 9.875, 9.485], [4.034, 8.529, 11.046], [0.914, 9.46, 8.8], [7.845, 2.907, 6.324], [1.274, 2.882, 11.899], [2.191, 10.274, 9.346], [8.814, 4.104, 5.802], [8.344, 1.584, 5.488], [6.611, 7.559, 8.12], [1.002, 4.284, 5.407], [5.262, 9.753, 6.479], [1.362, 9.98, 6.286], [8.335, 0.04, 6.01], [10.143, 5.045, 5.901], [7.583, 0.357, 10.777], [5.351, 8.254, 5.855], [5.465, 4.032, 13.9], [1.794, 0.726, 10.575], [2.798, 0.661, 8.114], [0.479, 5.455, 12.313], [2.946, 9.786, 13.596], [1.893, 0.533, 13.248], [9.176, 7.733, 5.699], [5.084, 4.227, 6.641], [10.095, 8.07, 6.996], [2.203, 3.553, 6.233], [0.196, 9.522, 7.352], [6.27, 3.27, 6.073], [4.989, 9.603, 8.066], [5.271, 2.011, 11.688], [9.394, 0.018, 7.266], [8.426, 1.68, 10.321], [5.809, 4.092, 9.548], [2.123, 1.965, 5.928], [4.33, 5.626, 11.672], [7.59, 0.402, 15.261], [5.94, 2.857, 12.891], [6.756, 10.362, 6.35], [8.835, 9.25, 5.082], [3.69, 7.088, 11.626], [3.826, 9.519, 12.285], [10.26, 2.956, 8.723], [2.582, 0.539, 6.515], [6.294, 7.138, 6.572], [3.097, 9.054, 9.868], [7.734, 7.048, 5.892], [5.269, 5.416, 13.011], [7.502, 4.131, 9.694], [10.024, 5.442, 13.632], [6.612, 4.391, 14.983], [3.044, 4.661, 11.702], [3.73, 1.786, 12.02], [10.331, 5.324, 7.504], [5.358, 2.739, 10.269], [1.004, 4.871, 9.992], [8.616, 2.906, 9.284], [4.024, 3.701, 14.524], [3.7, 4.014, 5.824], [6.142, 8.87, 9.007], [1.578, 9.98, 19.473], [1.56, 7.268, 21.974], [5.058, 0.585, 23.502], [-0.19, 0.899, 21.676], [5.057, 3.392, 23.44], [1.523, 4.676, 19.51], [8.561, 2.018, 21.969], [1.445, 1.053, 18.232], [8.441, 9.837, 19.832], [1.558, 0.586, 23.497], [3.548, 4.124, 19.432], [4.644, 1.745, 16.35], [5.062, 8.645, 23.448], [5.061, 7.269, 21.979], [8.571, 4.923, 19.601], [3.308, -0.034, 17.67], [3.311, 9.934, 23.074], [1.884, 4.537, 16.576], [-0.188, 9.936, 23.072], [5.051, 7.673, 19.862], [3.31, 0.9, 21.682], [8.561, 5.833, 23.499], [5.056, 5.832, 23.502], [6.814, 8.677, 21.497], [8.565, 1.252, 16.962], [-0.19, 6.152, 21.68], [0.083, 3.462, 16.019], [4.887, 10.275, 19.57], [1.559, 5.832, 23.495], [3.31, 6.152, 21.679], [1.556, 3.392, 23.435], [6.81, 6.153, 21.687], [1.812, 2.081, 15.889], [3.304, 3.422, 21.485], [-0.192, 4.681, 23.064], [9.993, 0.027, 17.91], [-0.19, 8.672, 21.494], [0.244, 6.425, 14.713], [10.243, 3.599, 19.442], [3.306, 4.682, 23.066], [5.059, 2.018, 21.973], [8.56, 3.232, 16.381], [6.698, 0.083, 17.839], [6.811, 9.935, 23.078], [5.165, 2.39, 19.716], [1.559, 2.017, 21.966], [6.679, 9.16, 19.416], [1.563, 8.643, 23.443], [8.559, 3.394, 23.438], [-0.195, 3.423, 21.481], [1.427, 6.178, 18.106], [5.27, 6.347, 17.922], [0.368, 8.107, 15.623], [8.973, 7.326, 19.77], [6.808, 3.426, 21.487], [6.81, 0.903, 21.688], [8.562, 8.644, 23.451], [10.13, 5.081, 17.673], [9.692, 9.175, 14.405], [6.808, 4.683, 23.071], [6.934, 3.682, 19.391], [3.381, 8.858, 19.399], [8.533, 2.377, 19.81], [8.565, 0.586, 23.499], [10.188, 9.046, 19.366], [1.235, 2.095, 19.912], [4.541, 4.37, 17.293], [7.014, 7.556, 18.191], [3.356, 6.052, 18.558], [3.319, 8.676, 21.492], [1.525, 7.523, 19.704], [8.561, 7.272, 21.98], [6.682, 2.532, 17.66], [2.088, 7.569, 16.659], [1.377, 10.037, 16.167], [-0.056, 2.436, 17.822], [10.014, 1.396, 15.487], [3.1, 2.486, 18.216], [8.483, 5.91, 13.44], [3.186, 9.141, 16.236], [7.089, 5.05, 17.637], [5.378, 5.006, 19.662], [-0.295, 7.669, 17.606], [4.348, 8.296, 17.515], [5.586, 6.649, 15.86], [8.602, 6.332, 18.182], [2.188, 8.557, 14.348], [7.139, 3.809, 16.535], [7.104, 6.484, 14.804], [8.063, 9.779, 13.904], [3.395, 3.279, 16.284], [8.354, 10.23, 12.057], [8.367, 6.724, 16.08], [6.982, 8.261, 13.99], [4.031, 10.094, 14.794], [0.927, 0.868, 15.451], [5.153, 1.219, 18.095]]}, "run_times": ["melt and quench of 2 cells with the learned potential PET-MAD, 64 runs (169 atoms): 2,091 to 5,476 s each on 4 vCPUs (AMD EPYC, Intel Xeon).", "r²SCAN relaxation, 128 runs (169 atoms): 141 to 1,250 s each on 16 vCPUs (AMD EPYC, Intel Xeon).", "HSE06 single point, 4 runs (169 atoms): 439 to 1,078 s each on 16 vCPUs (AMD EPYC, Intel Xeon)."]}